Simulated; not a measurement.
{"formula": "Ba2SrAl2P4", "space_group": "C2/m", "property": "electric field gradients and quadrupole couplings", "method": {"name": "r²SCAN+rVV10", "program": "dft", "known_error": "In our tests on 74 crystals, 83 quadrupole couplings of various elements lay typically 10% from the measured ones, and within 25% four times in five, though small ones can be far off."}, "notes": ["The gradients are for atoms at rest. Vzz is the tensor's principal value of largest size. A coupling is the size of eQVzz/h, for the isotope's tabulated quadrupole moment Q (Stone, IAEA, INDC(NDS)-0833, 2021). A site's number counts its element's sites in the structure's order."], "caution": "Some of these results are doubtful; see the notes after them.", "values": {"sites": {"Ba": {"Vzz_1e21_V_per_m2": -1.54, "asymmetry": 0.29, "isotope": "137Ba", "quadrupole_coupling_size_MHz": 8.8, "highest_NQR_line_MHz": 4.46}, "Sr": {"Vzz_1e21_V_per_m2": 8.92, "asymmetry": 0.11, "isotope": "87Sr", "quadrupole_coupling_size_MHz": 65.8, "highest_NQR_line_MHz": 11.0}, "Al": {"Vzz_1e21_V_per_m2": -1.89, "asymmetry": 0.12, "Vzz_axis": "towards a neighbouring P", "isotope": "27Al", "quadrupole_coupling_size_MHz": 6.7, "highest_NQR_line_MHz": 2.0}, "P1": {"Vzz_1e21_V_per_m2": -2.64, "asymmetry": 0.85}, "P2": {"Vzz_1e21_V_per_m2": 4.56, "asymmetry": 0.24}}}, "structure": {"cell": {"a": 15.961, "b": 4.06, "c": 7.732, "beta": 111.05}, "sites": [["Ba", "4i", 0.1235, 0, 0.5438], ["Sr", "2a", 0, 0, 0], ["Al", "4i", 0.3275, 0, 0.0269], ["P", "4i", 0.2125, 0, 0.1707], ["P", "4i", 0.4684, 0, 0.2558]], "relaxed_in": "r²SCAN+rVV10", "starting_structure": "a calculated one from the Alexandria database"}, "ground_state": {"method": "r²SCAN+rVV10", "program": "dft", "energy_above_hull_meV_per_atom": 30, "magnetic_order": "none"}, "notes_on_the_results": {"notes": ["By Löwdin's projections, Al's p orbital along the axis of Vzz holds 0.63 electrons, and the two across it 0.59 each on average. These counts move charge from anions to cations, so they compare only between sites with like neighbours, and to about 0.03 electron. In our tests an imbalance of under 0.2 electron followed the gradient poorly.", "Where the asymmetry is near 1, Vzz's sign and axis say little.", "The remaining notes are on the crystal's structure and ground state.", "At its size, the gap in r²SCAN+rVV10 is typically 20 to 40% too narrow, by our tests, and can be under half the real one."]}, "run_times": {"this_property": ["r²SCAN+rVV10 single point with electric field gradients (9 atoms, 160 k-points): 15 s on 4 vCPUs (AMD EPYC).", "r²SCAN+rVV10 single point (9 atoms, 160 k-points): 21 s on 4 vCPUs (AMD EPYC).", "Together these used 2.4 vCPU-minutes."]}}